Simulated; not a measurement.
{"formula": "Tl3Ce2MnSe6", "space_group": "C2/m", "property": "relaxed structure and formation energy", "method": {"name": "r²SCAN+rVV10", "program": "our DFT code", "known_error": "On compounds with a large volume per atom in our tests, it missed measured formation enthalpies by 0.06 eV per atom and volumes by 1.7% on average. Its competing phases and elements may have used any of our builds. Put on one zero, their energies agreed within 0.13 meV per atom in nine of ten, but about one magnetic run in fifty ended in another state."}, "notes": ["A learned potential took the relaxation's first steps, and DFT finished it. No distortion of lower symmetry was looked for, except any that an order of spins or orbitals brings, so the crystal may be unstable against one.", "The values with spin–orbit coupling rest on a further run, with no atom moved and the spins started along c. All the others leave it out. In our tests on six compounds, our DFT code and VASP differed by 0.01 eV per atom on average in the coupling's effect on the formation energy.", "The hull is built from a list of measured and predicted phases of these elements, in the same method. Most of those were relaxed by a learned potential and then loosely by DFT, which in a few left the potential's cell as it was.", "In our tests the cohesive energies of 22 transition metals missed by 0.4 eV per atom on average, and a compound carries its elements' errors in proportion.", "Without spin–orbit coupling, which lowers free atoms of Tl, Pb, Bi and Po, the cohesive energy is too high.", "The states at the Fermi level are averaged over about 0.1 eV.", "A label such as Tl1 counts that element's sites, in the structure's order.", "Our list of phases has no other structure of this formula, so none was compared.", "r²SCAN leaves the 4f electron of trivalent Ce at the Fermi level, which can make an insulator a metal. A partly filled 4f shell has several states in r²SCAN, and a calculation can end in one that is up to 0.1 eV per atom above the lowest.", "Without a U, r²SCAN+rVV10 can turn an insulating sulfide or selenide with moments into a metal, as r²SCAN did GaV₄S₈ in our tests, though most such metals had no gap in HSE06 either.", "r²SCAN+rVV10 can give a metal moments that are too large, or that the real one lacks, and can choose the wrong order.", "The moment on Ce is the spin alone, without the orbital moment, which opposes the spin and is usually larger."], "caution": "Some of these results are doubtful; see the notes after them.", "values": {"formation_energy_eV_per_atom": -1.251, "energy_above_hull_meV_per_atom": 25, "cohesive_energy_eV_per_atom": 4.2, "band_gap_eV": 0.0, "states_at_fermi_level_per_eV_per_atom": 0.93, "unenhanced_sommerfeld_coefficient_mJ_per_K2_per_mol_of_atoms": 2.19, "density_g_per_cm3": 6.92, "volume_Å3_per_atom": 28.46, "magnetic_order": "antiferromagnetic", "kind_of_order_is_decided_in_this_method": false, "net_moment_μB_per_formula_unit": 0.0, "formation_energy_with_spin_orbit_eV_per_atom": -1.217, "band_gap_with_spin_orbit_eV": 0.0, "states_at_fermi_level_with_spin_orbit_per_eV_per_atom": 0.93, "dimensions_of_bonding": 3, "is_polar": false, "nearest_neighbours_Å": {"Mn–Se": 2.77, "Ce–Se": 2.9, "Tl–Se": 3.26}, "neighbours": {"Tl1": "6 Se (4 at 3.26 and 2 at 3.34 Å) [TlSe₆ octahedron, angles 75 to 105°]", "Tl2": "6 Se (4 at 3.27 and 2 at 3.34 Å) [TlSe₆ octahedron, angles 75 to 103°]", "Ce": "6 Se at 2.90 Å [CeSe₆ octahedron, angles 84 to 94°]", "Mn": "6 Se (4 at 2.77 and 2 at 2.81 Å) [MnSe₆ octahedron]", "Se1": "1 Mn at 2.81 Å, 2 Ce at 2.90 Å and 3 Tl (2 at 3.27 and 1 at 3.34 Å)", "Se2": "1 Mn at 2.77 Å, 2 Ce at 2.90 Å and 3 Tl (1 at 3.26, 1 at 3.27 and 1 at 3.34 Å)"}, "lowest_mixture_of_other_formulas": [{"formula": "TlCeSe2", "space_group": "R-3m", "share_of_atoms": 0.667, "formation_energy_eV_per_atom": -1.577, "structure_is_by_analogy": true}, {"formula": "TlMnSe2", "space_group": "R-3m", "share_of_atoms": 0.333, "formation_energy_eV_per_atom": -0.674, "structure_is_from": "OQMD"}], "energy_above_that_mixture_meV_per_atom": 25}, "structure": {"cell": {"a": 7.179, "b": 12.415, "c": 8.03, "beta": 107.39}, "sites": [["Tl", "2a", 0, 0, 0], ["Tl", "4g", 0, 0.3298, 0], ["Ce", "4h", 0, 0.1661, 0.5], ["Mn", "2d", 0, 0.5, 0.5], ["Se", "4i", 0.2477, 0, 0.7083], ["Se", "8j", 0.2277, 0.3402, 0.7035]], "relaxed_in": "r²SCAN+rVV10", "before_relaxation": {"source": "a calculated one from the Alexandria database", "space_group": "C2/m", "cell": {"a": 7.248, "b": 12.534, "c": 8.103, "beta": 107.39}, "sites": [["Tl", "2a", 0, 0, 0], ["Tl", "4g", 0, 0.33, 0], ["Ce", "4h", 0, 0.1663, 0.5], ["Mn", "2d", 0, 0.5, 0.5], ["Se", "4i", 0.2481, 0, 0.7048], ["Se", "8j", 0.2258, 0.341, 0.7005]]}}, "notes_on_the_results": {"notes": ["Through its 6 Se, each Tl shares edges with 6 Tl, 4 Ce and 2 Mn, and corners with 4 Ce and 2 Mn. Through its 6 Se, Ce shares edges with 6 Tl, 3 Ce and 3 Mn, and corners with 6 Tl. Through its 6 Se, Mn shares edges with 6 Tl and 6 Ce, and corners with 6 Tl.", "The formation energy is relative to hcp Tl, fcc Ce, antiferromagnetic δ-Mn (lower in r²SCAN+rVV10 than its usual form) and trigonal Se.", "The magnetic order is undecided, since the lowest states are too close to rank with confidence.", "Any gap is under 0.05 eV. Its Fermi level lies less than 0.1 eV below a gap of about 0.6 eV, with 2 holes between them for every 24 atoms."]}, "run_times": {"relaxation_and_ground_state": ["The learned potential PET-OMat, first guess at the structure, which DFT may not use (12 atoms): 8 s on 4 vCPUs (Intel Xeon).", "Our DFT code, r²SCAN+rVV10 single point (12 atoms, 30 k-points, spin-polarised): 3.3 min on 4 vCPUs (Intel Xeon).", "Our DFT code, r²SCAN+rVV10 single point, 5 runs (spin-polarised, light settings): from 74 s (12 atoms, 180 k-points) to 4.9 min (24 atoms, 80 k-points) on 16 vCPUs (Intel Xeon), summing to 14 min.", "Our DFT code, r²SCAN+rVV10 relaxation, 3 runs (12 atoms, spin-polarised): from 30 s (108 k-points, 6 steps) to 2.0 min (294 k-points, 4 steps) on 16 vCPUs, summing to 3.6 min.", "Our DFT code, r²SCAN+rVV10 single point, 8 runs (spin-polarised, light settings): from 11 s (12 atoms, 180 k-points) to 89 s (24 atoms, 96 k-points) on 16 vCPUs, summing to 6.9 min.", "Our DFT code, r²SCAN+rVV10 relaxation, 2 runs (spin-polarised, 4 steps): 7.2 min (12 atoms, 294 k-points) and 15 min (24 atoms, 147 k-points) on 16 vCPUs.", "Our DFT code, r²SCAN+rVV10 relaxation (12 atoms, 294 k-points, spin-polarised, 4 steps): 14 min on 32 vCPUs (Intel Xeon).", "Our DFT code, r²SCAN+rVV10 single point with band energies (24 atoms, 147 k-points, bands at 119 k-points, spin-polarised): 4.5 min on 16 vCPUs (AMD EPYC).", "Our DFT code, r²SCAN+rVV10 single point with density of states (24 atoms, 36 k-points, 288-point k-mesh for the density of states, spin-polarised): 6.7 min on 16 vCPUs (Intel Xeon).", "Our DFT code, r²SCAN+rVV10+SOC single point with density of states (24 atoms, 36 k-points, 288-point k-mesh for the density of states): 66 min on 32 vCPUs (Intel Xeon).", "Together these used 58 vCPU-hours."]}}